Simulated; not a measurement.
{"material": "amorphous SiO₂/largely crystalline HfO₂ with an oxide layer of 50% Pr and 50% Ti, at 3.6×10¹⁴ cations/cm²", "family": "thinner and thicker dipole layers between amorphous silica and largely crystalline hafnia", "design": {"dopant": "Pr", "codopant": "Ti", "share": 50, "cations": 4}, "added_cations_1e14_per_cm2": {"Pr": 1.81, "Ti": 1.81}, "method": "Learned potentials made this structure. NEP89 quenched the two films, and PET-MAD relaxed them, and then, with every mass set to 25 u, melted the middle of the stack at 5000 K, held it at 3200 K for 4.5 ps, cooled it to 1400 K in 9 ps and then to 100 K, and relaxed it. r²SCAN in our DFT code at 500 eV (PAW, Γ point, dipole correction) then relaxed it for up to 12 steps, towards 0.12 eV/Å. Atoms tagged 0 stayed where the potentials put them, and those tagged 2 moved as one body. The undoped stacks' and crystalline oxides' values were calculated beforehand in our DFT code, with the same PAW files. A threshold shift is the vacuum step of a blank, which is the same stack with a layer of HfO₂, less this stack's. The learned potential is poor for open 4f shells, so it melted La in place of Pr, and only the DFT relaxation tells the two apart. There Pr is trivalent, with its 4f electrons held in the core, so their levels are left out of the gap. The blank's layer has as many cations as this one. What HSE06 adds to the blank is taken from a blank with eight. No cell was tested for whether bonds still join the silica to the hafnia.", "check_against_measurements": "At this dose the method failed its check. With La, Al and Y, mean shifts from the blank were 0.165 V off, where predicting no shift gives 0.166, though the three came out in the measured order. From the stack with no layer, which wasn't the check's zero, they were 0.05 V off. The measured values were interpolated or scaled from other doses, and the other elements and quantities are unchecked at this one. No measured shift was compared for Pr. Measured with Ti alone, in other stacks: about +0.25 V for 1 nm of its oxide (Maeng et al., Applied Physics Letters 96, 082905, 2010).", "limits": "There is no silicon channel, gate metal or fixed charge, and the layer was put at the interface by hand. The potentials have no explicit long-range electrostatics. PET-MAD's energies favour large dipoles more than r²SCAN's do, so it probably exaggerates differences between layers. The slab's free faces can set its gap. The melt's height is fixed by an assumed volume for each oxide, which the added thickness mostly repeats.", "note": "This is one small glass. Its step scatters from glass to glass by 0.6 to 1.2 V, depending on the layer, so only the mean of many is a prediction. A state's shares are as our DFT code divides it among the atoms, and another division would give other shares.", "caution": "Some of these results are doubtful; see the notes after them.", "zero_of_the_shifts": "The blank only adds HfO₂ to HfO₂, which should shift nothing, yet its vacuum step lies 0.21 ± 0.05 V from that of the stack with no layer, for an unknown cause. So the zero of these shifts is unsure by about that much, and those from the blank were mostly more negative than the measured ones.", "threshold_shift_of_all_cells_V": {"mean": -0.266, "standard_error": 0.067, "cells": 128, "mean_from_the_stack_with_no_layer": -0.053}, "r2SCAN": {"vacuum_step_hafnia_less_silica_eV": -1.407, "slab_gap_eV": 3.67, "highest_filled_state_shares": {"O": 0.95, "Si": 0.01, "Hf": 0.02, "Ti": 0.02, "Pr": 0.0}, "lowest_empty_state_shares": {"O": 0.23, "Si": 0.01, "Hf": 0.02, "Ti": 0.73, "Pr": 0.0}, "threshold_shift_V": 0.487, "largest_force_left_eV_per_angstrom": 0.33, "dopants": {"Pr": {"effective_coordination_number": 5.73, "oxygen_bond_angstrom": 2.45, "share_of_its_oxygens_on_Si": 0.69, "share_of_its_oxygens_on_Hf": 0.69}, "Ti": {"effective_coordination_number": 4.46, "oxygen_bond_angstrom": 1.873, "share_of_its_oxygens_on_Si": 0.67, "share_of_its_oxygens_on_Hf": 0.44}}, "Si_O_Si_bridges": 41, "oxygens_on_one_Si": 15, "O_O_bonds": 0}, "structure_from_the_learned_potentials": {"cell_angstrom": [10.5, 10.5, 28.0], "elements": "O Si O Si O O O O O O Si O Si O O O O Si O Si O O O Si O O Si O O O O Si Si Si O O Si O Si O O O O O O O Si Si Si O Si O Si Si O Si O O O O Si O Si Si O O O O O O Si O O Hf O O Hf Hf Hf Hf O Hf O O Hf O Hf Hf Hf Hf O Hf O O O Hf O O Hf Hf O O O O O O O O O O O Hf Hf O O O O O Hf O Hf Hf O Hf Hf O O O Hf O O O O O O O Hf O O O O O O O Ti O O O Pr O Pr O Ti O O", "tags": "01110011101001001010010001100110000011100011000111010000011110111111101121121222211212222111122112211222212212121121222121121112222112111112121111111111111", "positions_angstrom": [[3.092, 1.121, 7.678], [9.974, 8.765, 11.574], [5.247, 5.679, 9.968], [5.396, 4.48, 14.699], [2.183, 6.984, 5.886], [3.866, 6.94, 7.927], [1.587, 2.324, 9.59], [10.069, 7.987, 10.163], [8.723, 6.089, 17.453], [9.058, 6.115, 8.596], [2.226, 10.226, 11.347], [5.565, 9.463, 7.519], [1.804, 0.98, 8.643], [0.464, 5.553, 10.535], [3.583, 2.873, 5.863], [0.832, 9.074, 6.525], [8.823, 9.944, 11.482], [8.568, 6.41, 7.085], [2.094, 10.29, 9.716], [7.041, 9.083, 8.081], [3.903, 4.361, 8.16], [9.546, 7.787, 12.806], [1.005, 6.893, 8.198], [4.42, 4.039, 6.646], [9.868, 6.897, 6.196], [6.776, 6.136, 11.937], [7.415, 10.288, 10.723], [9.535, 0.22, 5.517], [8.294, 2.97, 8.146], [2.324, 1.271, 11.891], [6.176, 4.132, 13.28], [8.001, 0.454, 6.049], [0.483, 0.132, 6.251], [3.167, 1.306, 6.072], [6.786, 10.088, 5.312], [8.024, 4.979, 6.462], [5.106, 9.161, 12.188], [3.966, 6.257, 12.285], [7.168, 4.561, 12.068], [7.524, 7.674, 7.327], [7.779, 2.079, 5.871], [0.487, 0.898, 7.698], [7.21, 9.078, 9.662], [0.653, 3.101, 12.21], [7.997, 10.326, 7.579], [5.934, 3.531, 6.853], [3.774, 6.914, 6.282], [7.976, 2.654, 9.783], [1.818, 2.625, 11.151], [3.583, 9.626, 11.929], [7.532, 3.424, 6.795], [2.778, 6.301, 9.957], [3.947, 5.738, 9.034], [5.308, 9.598, 5.922], [4.627, 8.132, 5.571], [0.841, 7.464, 6.674], [4.285, 0.281, 5.505], [7.294, 1.184, 9.912], [6.246, 10.3, 11.86], [0.903, 9.483, 11.884], [2.235, 10.356, 15.278], [4.343, 5.45, 5.818], [10.42, 6.583, 9.398], [5.272, 6.519, 11.362], [7.049, 3.725, 10.651], [9.264, 2.494, 10.773], [5.326, 8.073, 11.013], [2.846, 3.826, 11.502], [2.486, 9.016, 14.418], [1.712, 0.873, 5.44], [9.534, 2.928, 12.343], [8.748, 4.396, 12.501], [3.687, 3.091, 20.682], [2.809, 7.042, 14.54], [0.966, 6.514, 15.237], [8.888, 8.337, 22.636], [9.658, 7.199, 18.766], [10.185, 3.086, 22.264], [2.273, 8.339, 21.164], [4.937, 3.087, 22.266], [6.408, 10.087, 20.874], [4.889, 1.639, 16.646], [7.928, 1.195, 18.881], [8.937, 6.586, 20.679], [1.054, 10.165, 18.41], [8.888, 1.339, 22.636], [10.184, 6.586, 22.264], [10.186, 10.086, 22.265], [7.522, 1.336, 21.161], [7.655, 9.862, 17.77], [0.76, 6.354, 17.836], [4.819, 3.874, 18.915], [5.122, 2.966, 15.205], [8.937, 10.085, 20.679], [3.639, 8.339, 22.64], [2.775, 6.651, 18.257], [6.144, 2.883, 17.788], [3.638, 4.843, 22.64], [2.272, 4.84, 21.165], [6.677, 6.368, 17.441], [9.842, 9.079, 18.136], [0.829, 4.837, 22.687], [3.638, 1.34, 22.639], [8.888, 4.838, 22.637], [1.16, 6.588, 20.876], [8.859, 3.188, 16.37], [8.938, 3.087, 20.678], [6.081, 8.336, 22.684], [8.498, 10.423, 15.928], [6.41, 3.086, 20.876], [2.028, 1.278, 19.14], [4.936, 10.086, 22.266], [9.662, 1.478, 15.532], [5.444, 8.543, 13.636], [6.08, 1.336, 22.687], [7.615, 8.102, 18.98], [1.159, 3.087, 20.877], [1.159, 10.089, 20.876], [7.523, 4.836, 21.161], [7.198, 4.753, 19.04], [2.272, 1.338, 21.165], [8.28, 3.1, 18.344], [10.164, 3.996, 18.4], [7.522, 8.337, 21.161], [10.284, 5.053, 16.379], [0.985, 0.85, 14.808], [0.12, 4.356, 14.374], [3.687, 10.088, 20.681], [4.936, 6.586, 22.265], [6.408, 6.586, 20.874], [3.688, 6.59, 20.68], [6.96, 8.135, 16.552], [3.296, 7.086, 16.458], [0.83, 8.337, 22.688], [5.905, 0.084, 17.259], [2.045, 9.883, 16.805], [1.414, 3.004, 18.271], [3.625, 2.729, 17.767], [4.844, 5.768, 18.248], [0.83, 1.336, 22.688], [2.08, 8.377, 19.059], [6.08, 4.836, 22.686], [2.546, 4.695, 19.047], [8.965, 6.345, 14.919], [2.193, 5.588, 11.444], [1.523, 6.48, 12.893], [3.45, 0.965, 15.289], [9.174, 1.955, 13.569], [2.348, 3.117, 14.387], [1.445, 3.75, 16.427], [7.637, 8.324, 14.394], [3.853, 5.062, 14.564], [10.278, 6.08, 13.736], [6.253, 5.432, 15.722], [0.15, 1.364, 17.443]]}, "structure_after_r2SCAN": {"cell_angstrom": [10.5, 10.5, 28.0], "elements": "O Si O Si O O O O O O Si O Si O O O O Si O Si O O O Si O O Si O O O O Si Si Si O O Si O Si O O O O O O O Si Si Si O Si O Si Si O Si O O O O Si O Si Si O O O O O O Si O O Hf O O Hf Hf Hf Hf O Hf O O Hf O Hf Hf Hf Hf O Hf O O O Hf O O Hf Hf O O O O O O O O O O O Hf Hf O O O O O Hf O Hf Hf O Hf Hf O O O Hf O O O O O O O Hf O O O O O O O Ti O O O Pr O Pr O Ti O O", "tags": "01110011101001001010010001100110000011100011000111010000011110111111101121121222211212222111122112211222212212121121222121121112222112111112121111111111111", "positions_angstrom": [[3.092, 1.121, 7.678], [9.91, 8.669, 11.604], [5.186, 5.671, 10.051], [5.22, 3.975, 14.465], [2.183, 6.984, 5.886], [3.866, 6.94, 7.927], [1.569, 2.326, 9.516], [10.072, 7.905, 10.197], [8.434, 5.491, 17.239], [9.058, 6.115, 8.596], [2.128, 10.187, 11.328], [5.565, 9.463, 7.519], [1.804, 0.98, 8.643], [0.41, 5.386, 10.355], [3.583, 2.873, 5.863], [0.832, 9.074, 6.525], [8.687, 9.77, 11.582], [8.568, 6.41, 7.085], [2.047, 10.276, 9.705], [7.041, 9.083, 8.081], [3.903, 4.361, 8.16], [9.51, 7.631, 12.795], [1.005, 6.893, 8.198], [4.42, 4.039, 6.646], [9.868, 6.897, 6.196], [6.633, 6.091, 12.069], [7.386, 10.279, 10.724], [9.535, 0.22, 5.517], [8.294, 2.97, 8.146], [2.19, 1.248, 11.876], [6.083, 3.843, 13.075], [8.001, 0.454, 6.049], [0.483, 0.132, 6.251], [3.167, 1.306, 6.072], [6.786, 10.088, 5.312], [8.024, 4.979, 6.462], [5.033, 9.214, 12.128], [3.885, 6.25, 12.426], [7.079, 4.505, 11.978], [7.524, 7.674, 7.327], [7.779, 2.079, 5.871], [0.487, 0.898, 7.698], [7.183, 9.068, 9.659], [0.761, 3.242, 12.069], [7.997, 10.326, 7.579], [5.934, 3.531, 6.853], [3.774, 6.914, 6.282], [8.066, 2.674, 9.803], [1.856, 2.611, 11.049], [3.494, 9.645, 11.918], [7.532, 3.424, 6.795], [2.762, 6.267, 9.979], [3.947, 5.738, 9.034], [5.308, 9.598, 5.922], [4.627, 8.132, 5.571], [0.841, 7.464, 6.674], [4.285, 0.281, 5.505], [7.455, 1.171, 9.932], [6.098, 10.379, 11.701], [0.807, 9.455, 11.87], [2.005, 9.834, 15.031], [4.343, 5.45, 5.818], [10.412, 6.556, 9.359], [5.147, 6.511, 11.45], [7.035, 3.746, 10.536], [9.308, 2.622, 10.845], [5.23, 8.047, 11.023], [2.969, 3.746, 11.266], [2.312, 8.499, 14.199], [1.712, 0.873, 5.44], [9.612, 3.048, 12.492], [8.663, 4.492, 12.412], [3.345, 2.493, 20.374], [2.713, 6.547, 14.283], [0.891, 5.794, 14.974], [8.546, 7.74, 22.329], [9.414, 6.615, 18.491], [9.842, 2.488, 21.957], [1.931, 7.741, 20.856], [4.594, 2.489, 21.959], [6.066, 9.489, 20.567], [4.68, 1.088, 16.324], [7.625, 0.628, 18.598], [8.595, 5.988, 20.371], [0.751, 9.591, 18.113], [8.545, 0.742, 22.329], [9.842, 5.988, 21.957], [9.844, 9.488, 21.958], [7.179, 0.739, 20.853], [7.384, 9.286, 17.485], [0.474, 5.766, 17.523], [4.516, 3.289, 18.607], [4.929, 2.416, 14.844], [8.594, 9.488, 20.372], [3.296, 7.742, 22.332], [2.499, 6.073, 17.97], [5.865, 2.308, 17.495], [3.296, 4.245, 22.333], [1.93, 4.242, 20.857], [6.411, 5.866, 17.248], [9.539, 8.485, 17.818], [0.486, 4.239, 22.379], [3.296, 0.742, 22.332], [8.546, 4.24, 22.33], [0.817, 5.991, 20.568], [8.581, 2.671, 16.101], [8.596, 2.489, 20.371], [5.739, 7.738, 22.377], [8.232, 9.919, 15.621], [6.068, 2.488, 20.568], [1.733, 0.698, 18.84], [4.594, 9.488, 21.958], [9.436, 0.976, 15.265], [5.428, 8.66, 13.57], [5.738, 0.738, 22.38], [7.3, 7.51, 18.706], [0.817, 2.489, 20.57], [0.817, 9.491, 20.569], [7.18, 4.239, 20.854], [6.882, 4.166, 18.763], [1.929, 0.74, 20.857], [7.992, 2.532, 18.071], [9.886, 3.422, 18.14], [7.179, 7.739, 20.854], [9.973, 4.5, 16.09], [0.737, 0.282, 14.577], [-0.24, 3.903, 14.007], [3.345, 9.49, 20.373], [4.593, 5.988, 21.957], [6.066, 5.988, 20.566], [3.346, 5.992, 20.373], [6.731, 7.602, 16.304], [3.111, 6.592, 16.24], [0.488, 7.739, 22.381], [5.643, -0.471, 16.975], [1.824, 9.369, 16.563], [1.106, 2.416, 17.965], [3.349, 2.167, 17.406], [4.552, 5.187, 18.002], [0.488, 0.738, 22.381], [1.721, 7.774, 18.765], [5.738, 4.238, 22.379], [2.235, 4.099, 18.729], [8.885, 6.046, 14.82], [2.027, 5.384, 11.297], [1.329, 6.299, 12.69], [3.2, 0.464, 15.001], [9.178, 1.749, 13.376], [2.255, 2.583, 14.202], [1.05, 3.093, 16.095], [7.513, 8.005, 14.197], [3.662, 4.514, 14.333], [10.112, 5.825, 13.557], [6.022, 4.87, 15.561], [-0.175, 0.783, 17.188]]}, "notes_on_the_results": {"known_limit": "Where our DFT code holds a lanthanide's 4f shell in the core, it uses pslibrary's PAW files with an added f projector. That projector was set by agreement with VASP, so a repeat in VASP isn't wholly independent. "}, "run_times": ["melt and quench of 2 cells with the learned potential PET-MAD, 64 runs (155 atoms): 2,982 to 7,378 s each on 4 vCPUs (AMD EPYC, Intel Xeon).", "r²SCAN relaxation in our DFT code, 128 runs (155 atoms): 131 to 1,157 s each on 16 vCPUs (AMD EPYC, Intel Xeon).", "HSE06 single point in our DFT code, 4 runs (155 atoms): 582 to 663 s each on 16 vCPUs (AMD EPYC)."]}